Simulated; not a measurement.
{"title": "Self-diffusion of Rh in Rh, by vacancies", "series": ["Guests in Rh, on the host's site"], "method": "Plane-wave PAW DFT in our DFT code, in a neutral periodic cell of the ideal crystal, of fixed size, at 0 K, with no zero-point energy or spin–orbit coupling. The learned potential PET-OMat-S 1.0 proposed starting structures, and gives none of the values. r²SCAN relaxed them with quicker settings: a 2×2×2 k-mesh, a smearing of 0.2 eV, coarser grids, larger cores for a host's late metals, and plane waves that fade out around 390 eV. r²SCAN's energies are single points at those structures, on a 6×6×6 mesh (interpolated from a coarser one) with that cutoff at 450 eV and a search for lower electronic and magnetic states, and are extrapolated from a smearing of 0.1 eV to none. PBEsol, RPBE and optB86b-vdW gave single points on the coarse mesh, with spin only where r²SCAN has moments and with those structures stretched to each one's own lattice, and take r²SCAN's correction for the mesh.", "search": "The potential found 3 forms and tried 28 paths between them. r²SCAN then made 4 relaxations, screened the saddles that could matter by single points, and made 2 climbing-image elastic bands, from bent starts. No saddle's vibrations were calculated. The search allows one vacancy, within 4.9 Å of the guest, and at most one host atom on a wrong site, so it leaves out clusters of vacancies. This is diffusion through the perfect lattice, while in a real film grain boundaries are often much faster.", "definitions": "The guest is one marked atom of the host's. The migration barrier is the highest saddle of the lowest path found on which the guest can travel without end, over the defect's lowest form. The activation energy also has the cost of making the vacancy. A removed host atom joins the host. A relaxation volume is by how much the defect would swell a free crystal, and directions are on the conventional cell's three axes.", "known_errors": "Against measurements, the main method's activation energies were 7% off on average (0.23 eV, and at worst 32% too low, for Pt in Pt) for self-diffusion in 9 metals, and 6% off on average (0.22 eV, and at worst 17% too high, for Al in Zr) for 14 solutes in Ni, W, Ti and Zr. Differences between guests in one host were off by 0.28 eV, which is 74% of their mean size, and 10 of the 11 over 0.3 eV had the right sign. That misses our mark for the differences. The barrier wasn't checked apart from the other terms. In tests, a final mesh 1.6 times as dense moved 9 barriers by 0.01 eV on average (0.4% of their size, and 0.03 eV at most), and 21 vacancies' formation energies by 0.03 eV on average (1.4% of their size, and 0.13 eV at most). Cells of twice the size moved 14 barriers by 0.09 eV on average (3.0% of their size, and 0.39 eV at most), and 12 vacancies' formation energies by 0.07 eV on average (2.3% of their size, and 0.29 eV at most). VASP in our DFT code's place moved 7 barriers by 0.01 eV on average (0.3% of their size, and 0.02 eV at most), and 4 vacancies' formation energies by 0.01 eV on average (0.3% of their size, and 0.02 eV at most). The search can miss a lower path or form. Of 53 routes that a test searched again, twice as hard and with other potentials, 4 ended with a saddle or a resting form over 0.1 eV lower, and 2 with one that much higher, by up to 23% of the barrier. ", "host": {"name": "Rh", "structure": "face-centred cubic", "space_group": "Fm-3m (225)", "r²SCAN lattice constants, Å": [3.801, 3.801, 3.801], "r²SCAN bulk modulus, GPa": 280, "supercell": "108 sites, at least 11.4 Å from their images"}, "values": {"migration barrier, eV": {"r²SCAN": 1.88, "PBEsol": 2.09, "RPBE": 1.73, "optB86b-vdW": 1.9}, "vacancy's formation energy, eV": {"r²SCAN": 1.84, "PBEsol": 2.17, "RPBE": 1.76, "optB86b-vdW": 2.04}, "activation energy with equilibrium vacancies, eV": {"r²SCAN": 3.72, "PBEsol": 4.26, "RPBE": 3.49, "optB86b-vdW": 3.95}, "directions": "That barrier is for travel in all three dimensions.", "agreement": "r²SCAN, PBEsol, RPBE and optB86b-vdW put the migration barrier from 1.73 to 2.09 eV, a spread of 19% of r²SCAN's value."}, "rates": {"about": "Each is log₁₀ of a rate in s⁻¹, as ν exp(−E/kT) with that functional's energy. ν is 3.5 THz, the frequency in a sine-shaped well of the limiting hop's r²SCAN height, length and mass. That leaves out the entropy and the number of equivalent hops, which can add two or more decades, and an error of 0.1 eV is 0.75 decades at 400 °C.", "one vacancy's passages over the highest saddle": {"100 °C": {"r²SCAN": -12.9, "PBEsol": -15.6, "RPBE": -10.8, "optB86b-vdW": -13.2}, "400 °C": {"r²SCAN": -1.5, "PBEsol": -3.1, "RPBE": -0.4, "optB86b-vdW": -1.7}, "800 °C": {"r²SCAN": 3.7, "PBEsol": 2.7, "RPBE": 4.4, "optB86b-vdW": 3.6}}, "one guest atom's, with equilibrium vacancies": {"100 °C": {"r²SCAN": -37.8, "PBEsol": -44.9, "RPBE": -34.6, "optB86b-vdW": -40.8}, "400 °C": {"r²SCAN": -15.3, "PBEsol": -19.3, "RPBE": -13.6, "optB86b-vdW": -17.0}, "800 °C": {"r²SCAN": -5.0, "PBEsol": -7.4, "RPBE": -3.8, "optB86b-vdW": -6.0}}}, "the lowest form, in r²SCAN": {"form": "The guest is on a site of Rh, 0.02 Å from its centre. Empty site: Rh (3.8 Å from the guest).", "guest's nearest atoms' distances, Å": {"Rh": [2.68, 2.68, 2.68, 2.68, 2.68, 2.68, 2.69, 2.69, 2.7, 2.7, 2.7, 2.7]}, "guest's Bader charge, e": -0.01, "guest's Bader volume, Å³": 13.8, "guest's moment, μB": 0.0, "relaxation volume, Å³": -4.9, "atoms around the guest (x y z from it, Å)": "Rh 0.00 -1.91 -1.87; Rh 0.00 -1.91 1.87; Rh -1.87 -1.91 0.00; Rh 1.87 -1.91 0.00; Rh -1.90 0.01 -1.90; Rh -1.90 0.01 1.90; Rh 1.90 0.01 -1.90; Rh 1.90 0.01 1.90; Rh 0.00 1.92 1.90; Rh 0.00 1.92 -1.90; Rh -1.90 1.92 0.00; Rh 1.90 1.92 0.00"}, "the highest saddle, in r²SCAN": {"on a hop in which": "the guest moves 2.61 Å", "guest's nearest atoms' distances, Å": {"Rh": [2.46, 2.46, 2.47, 2.47, 2.9, 2.9, 2.91, 2.91]}, "guest's Bader charge, e": 0.08, "guest's Bader volume, Å³": 16.4, "guest's moment, μB": 0.0, "relaxation volume, Å³": -1.9, "atoms around the guest (x y z from it, Å)": "Rh -2.03 -0.99 -0.98; Rh -2.02 0.99 0.99; Rh 2.04 -0.98 -0.98; Rh 2.04 0.99 0.99; Rh 0.01 -0.89 -2.76; Rh 0.01 -2.76 -0.89; Rh 0.01 2.77 0.90; Rh 0.01 0.90 2.77"}, "path": {"about": "Energies here are r²SCAN's with the quicker settings, over form A, which is the lowest with the final ones. These hops can be repeated without end, and each round advances the guest by 1.9 Å along [0 0 1] on average.", "forms": {"A": {"energy, eV": 0.0, "form": "The guest is on a site of Rh, 0.02 Å from its centre. Empty site: Rh (3.8 Å from the guest)."}, "B": {"energy, eV": 0.0, "form": "The guest is on a site of Rh, 0.04 Å from its centre. Empty site: Rh (2.6 Å from the guest)."}}, "hops": [{"from": "A", "to": "B", "in which": "an atom of Rh moves 2.61 Å", "top, eV": 1.74}, {"from": "B", "to": "B", "in which": "the guest moves 2.61 Å", "top, eV": 1.74}, {"from": "B", "to": "A", "in which": "an atom of Rh moves 2.61 Å", "top, eV": 1.74}]}, "run_times": ["r²SCAN relaxation of the perfect supercell, in our DFT code (108 atoms): 53 s on 16 vCPUs (AMD EPYC).", "r²SCAN single points at the full cutoff, on the fine mesh with a search for lower electronic states, and on the coarse mesh, in our DFT code, 5 runs (107 to 108 atoms): 690 to 918 s each on 16 vCPUs (AMD EPYC).", "single points in PBEsol, RPBE, optB86b-vdW, in our DFT code, 3 runs (107 to 108 atoms): 174 to 512 s each on 8 vCPUs (AMD EPYC).", "relaxations of a reference crystal or molecule in each functional, in our DFT code, 2 runs (1 atoms): 6 to 12 s each on 8 vCPUs (AMD EPYC).", "a search for forms and paths with the learned potential PET-OMat-S 1.0, which only proposes structures (107 atoms): 129 s on 8 vCPUs (Intel Xeon).", "a stretch of the search for the lowest path, which is many r²SCAN relaxations and elastic bands, in our DFT code (107 atoms): 503 s on 16 vCPUs (AMD EPYC).", "a search for single sites' forms with the learned potential PET-OMat-S 1.0, which only proposes structures (107 atoms): 76 s on 4 vCPUs (Intel Xeon).", "r²SCAN relaxations of one site, in our DFT code (107 atoms): 56 s on 8 vCPUs (AMD EPYC)."]}